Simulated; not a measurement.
{"formula": "Ce(HCO2)3", "space_group": "R3m", "property": "a calculation that gave no result", "of": {"calculation": "a slab", "settings": {"faces": 3, "most_electrons": 3000, "hybrid_electrons": 1650, "states": true, "thickness": 12, "hybrid": true}, "face": "(4 0 -4 1)"}, "method": {"name": "a slab, for the crystal as relaxed in r²SCAN+U (U = 1 eV on Ce)", "program": "dft"}, "notes": ["The remaining notes are on the crystal's structure and ground state.", "In our tests on UO₂, CeO₂ and CeF₃, the gap in r²SCAN+U was about 1 to 3 eV too narrow (against the measured gaps in Chen and Kaltsoyannis, J. Phys. Chem. C 126, 11426, 2022; Lukens et al., Chemical Science, 2023; and Itoh et al., Journal of Luminescence, 2009).", "r²SCAN+U can choose the wrong magnetic order, or give one to a crystal that really has none."], "caution": "The crystal's structure or ground state is in some doubt; see the notes after the results.", "structure": {"cell": {"a": 10.676, "c": 4.128}, "sites": [["Ce", "3a", 0, 0, 0], ["H", "9b", 0.1617, 0.8383, 0.461], ["C", "9b", 0.1804, 0.8196, 0.2085], ["O", "9b", 0.1345, 0.8655, 0.9859], ["O", "9b", 0.2482, 0.7518, 0.1637]], "relaxed_in": "r²SCAN+U (U = 1 eV on Ce)", "starting_structure": "a measured one from the Crystallography Open Database"}, "ground_state": {"method": "r²SCAN+U", "program": "dft", "energy_above_hull_meV_per_atom": 121, "magnetic_order": "ferromagnetic", "kind_of_order_is_decided_in_this_method": false}, "notes_on_the_results": {"notes": ["The slab of (4 0 -4 1) gave no values. A run needed more time or memory than it was given.", "The remaining notes are on the crystal's structure and ground state.", "The magnetic order is undecided, since the lowest states are too close to rank with confidence.", "The gap depends on the order: in r²SCAN+U and on the same k-points, another state, with opposed spins and no net moment, has a gap that is 0.07 eV wider."]}, "run_times": {"this_calculation": ["The learned potential PET-OMat, first guess at the structure, which DFT may not use (13 atoms): 10 s on 4 vCPUs (AMD EPYC).", "The learned potential PET-OMat, screening and relaxations of candidate slabs, 4 runs (at most 96 atoms): from 98 s (1 face) to 6.9 min (12 faces) on 16 vCPUs, summing to 15 min.", "r²SCAN+U relaxation in a fixed cell, 3 runs (spin-polarised): from 84 s (13 atoms, 100 k-points, 9 steps) to 5.4 min (26 atoms, 12 k-points, cell with vacuum, 12 steps) on 16 vCPUs (AMD EPYC), summing to 9.8 min.", "r²SCAN+U single point, 4 runs (spin-polarised): from 86 s (26 atoms, 6 k-points, cell with vacuum) to 2.7 min (13 atoms, 108 k-points) on 4 vCPUs (Intel Xeon), summing to 8.4 min.", "r²SCAN+U single point, 4 runs (spin-polarised, cell with vacuum): from 60 s (39 atoms, 20 k-points) to 29 min (78 atoms, 12 k-points) on 16 vCPUs, summing to 55 min.", "r²SCAN+U single point with band energies (39 atoms, 20 k-points, bands at 35 k-points, spin-polarised, cell with vacuum): 1.7 min on 16 vCPUs (AMD EPYC).", "r²SCAN+U single point with band energies (13 atoms, 54 k-points, bands at 1 k-point, spin-polarised): 49 s on 4 vCPUs (Intel Xeon).", "HSE06 single point with band energies (13 atoms, 54 k-points, bands at 2 k-points, spin-polarised): 42 s on 16 vCPUs (AMD EPYC).", "HSE06 single point (26 atoms, 6 k-points, spin-polarised, cell with vacuum): 7.8 min on 16 vCPUs (AMD EPYC).", "r²SCAN+U single point, with its SCF unconverged (117 atoms, 9 k-points, spin-polarised, cell with vacuum): 94 min on 16 vCPUs (Intel Xeon).", "r²SCAN+U single point, unfinished (117 atoms, 9 k-points, spin-polarised, cell with vacuum): 5.0 h on 32 vCPUs (Intel Xeon).", "Together these used 210 vCPU-hours."]}}